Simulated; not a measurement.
{"reaction": "InMe2(NiPr2) → InHMe2 + iPrN=CMe2", "what": "β-Hydride elimination from NiPr2 in (diisopropylamido)dimethylindium, in the gas", "ligands": {"Me": "methyl", "NiPr2": "diisopropylamido"}, "about": "Each species is calculated as one uncharged molecule in vacuum, in its lowest form found, whatever its form in a real solid, liquid or vapour. Molecules are chosen to fill series, and some have never been made.", "series": ["β-Hydride elimination from NiPr2 in MMe2(NiPr2), in the gas", "β-Hydride elimination from X in InMe2X, in the gas", "β-Hydride elimination from NiPr2 in In(NiPr2)Z2, in the gas"], "method": {"program": "The DFT code, in Gaussian basis sets, with all electrons and scalar relativity (X2C).", "structures": "Shapes, conformers and spins were searched with the learned potential OrbMol-v2. The lowest few of each spin were then relaxed in PBE0-D3(BJ), which also gave the harmonic vibrations. That used x2c-TZVPPall on C and H, and the energies' basis on other atoms.", "energies": "Single points on those structures, each with a search for lower electronic states, in x2c-TZVPPall (quadruple zeta from K on) with added diffuse functions, and with no counterpoise correction. Open shells are unrestricted, and so is a singlet where that lowers it. Each species has the spin that is lowest in ωB97M-V, which is the main method. ωB97M(2) is a double hybrid.", "CCSD(T)": "On restricted Hartree–Fock orbitals, in x2c-TZVPPall, plus MP2's change on going to x2c-QZVPPall with added diffuse functions. Hf to Hg instead have cc-pwCVTZ-PP and cc-pwCVQZ-PP, with core potentials. The valence is correlated, with any shells just under it, and the rest is frozen. It isn't extrapolated to a complete basis.", "thermal_terms": "An ideal gas at 1 bar, of rigid rotors with PBE0-D3(BJ)'s unscaled harmonic vibrations. The entropy of modes under about 100 cm⁻¹ is damped by Grimme's formula. Only one conformer counts, so entropies and free energies of floppy molecules are rough. All the methods share these terms, and the spin–orbit shift.", "charges_and_bond_orders": "Intrinsic charges and spin populations come from the DFT code's own form of intrinsic atomic orbitals, and bond orders are Wiberg–Mayer indices in similar orbitals.", "spin_orbit_coupling": "Its shift is that of self-consistent two-component PBE0, in a triple-zeta basis with spin–orbit core potentials on heavy atoms. A light degenerate radical has its first-order lowering instead, and a free F, Cl or Br atom has its hydride's shift plus that lowering (an atom's from the DFT code's built-in PBE atom)."}, "check_against_measurements": "This kind of step is unchecked, as the check had no such case. On 16 measured enthalpies of reductive elimination (of H2, CH4, SiH4 or a halogen, mostly from groups 13 and 14), ωB97M-V is off by a mean of 11 kJ/mol (3.7%), and passes the marks that were set beforehand.", "check_of_the_search": "Of 139 random reactions that were searched again, with 2.5 times the effort and other random starts, 0 of 263 species and 2 of 32 saddles came out over 4 kJ/mol lower. The largest fall in a barrier was 41 kJ/mol (13%). The reaction enthalpies moved by a mean of 0.1 kJ/mol (0.04%). That leaves out 1 whose repeat hadn't ended.", "products_less_reactants": {"enthalpy_at_298_K_kJ_per_mol": {"ωB97M-V": 84.4, "PBE0-D3(BJ)": 88.8, "r²SCAN-D4": 83.7, "ωB97M(2)": 90.6, "CCSD(T)": 92.8}, "agreement": "The 5 values agree on its sign. They span 9 kJ/mol, or 11% of ωB97M-V's.", "its_parts_kJ_per_mol": {"ωB97M-V electronic energy": 104.4, "spin–orbit shift": -0.2, "PBE0-D3(BJ) zero-point energy": -22.0, "heating to 298 K": 2.2}, "PBE0-D3(BJ)_entropy_at_298_K_J_per_mol_K": 199, "ωB97M-V_Gibbs_energy_at_1_bar_kJ_per_mol": {"298 K": 25, "500 K": -16, "700 K": -57}, "D3(BJ)_dispersion's_part_of_PBE0's_value_kJ_per_mol": 22.1}, "barrier": {"path": "One step, in the reactant's spin, in which a hydrogen moves from the ligand's β carbon to the centre, through a four-membered ring. No other mechanism was searched, and one may be faster.", "search": "It's the lowest found in 24 tries with the learned potential OrbMol-v2, refined in PBE0-D3(BJ). It was followed downhill to both sides in PBE0-D3(BJ) too.", "check_against_measurements": "This reaction counts as unchecked, as the check had too few cases like it. A check on 9 measured activation energies (of β-hydride elimination from alkyls of B, Al and Ga, and of the decay of SiH4, Si2H6 and GeH4) missed its marks, as only 5 gave a saddle in PBE0. With ωB97M-V added for such saddles, 9 of the same cases give one, and ωB97M-V is off by a mean of 10 kJ/mol (6.3%), and most on Si2H6, whose saddle lies under its products. Its changes between like molecules are 83% off, and too few are clear for a verdict.", "from_the_separate_reactants_to_the_saddle_without_tunnelling": {"enthalpy_at_298_K_kJ_per_mol": {"ωB97M-V": 120.1, "PBE0-D3(BJ)": 115.7, "r²SCAN-D4": 102.4, "ωB97M(2)": 121.1, "CCSD(T)": 121.1}, "agreement": "The 5 values agree on its sign. They span 19 kJ/mol, or 16% of ωB97M-V's.", "its_parts_kJ_per_mol": {"ωB97M-V electronic energy": 136.0, "spin–orbit shift": 0.1, "PBE0-D3(BJ) zero-point energy": -14.3, "heating to 298 K": -1.7}, "PBE0-D3(BJ)_entropy_at_298_K_J_per_mol_K": -8, "ωB97M-V_Gibbs_energy_at_1_bar_kJ_per_mol": {"298 K": 122, "500 K": 122, "700 K": 121}, "D3(BJ)_dispersion's_part_of_PBE0's_value_kJ_per_mol": -1.4}, "saddle_in_PBE0-D3(BJ)": {"imaginary_wavenumber_cm⁻¹": 754, "breaking": [{"bond": "C–H", "length_Å": 1.637, "order": 0.32}, {"bond": "In–N", "length_Å": 2.291, "order": 0.45}], "forming": [{"bond": "In–H", "length_Å": 1.898, "order": 0.47}], "moving_hydrogen's_intrinsic_charge_e": -0.17, "centre's_intrinsic_charge_e": 0.87, "atoms_Å": "In 0.000 0.000 0.000; C -1.307 1.698 -0.129; H -0.966 2.342 -0.939; H -1.296 2.263 0.803; H -2.329 1.380 -0.333; C 1.426 -0.795 1.400; H 2.032 0.002 1.829; H 0.898 -1.306 2.205; H 2.078 -1.508 0.898; C 2.740 -1.085 -3.512; C 2.265 -0.784 -2.093; C 3.112 0.340 -1.519; N 0.869 -0.368 -2.087; C -0.117 -1.274 -2.218; C -1.386 -0.743 -2.837; C 0.124 -2.733 -2.511; H 2.201 -1.917 -3.962; H 3.804 -1.335 -3.516; H 2.589 -0.205 -4.140; H 2.429 -1.683 -1.476; H 2.857 0.547 -0.479; H 4.173 0.088 -1.559; H 2.950 1.252 -2.097; H -0.800 -1.546 -0.755; H -1.574 0.283 -2.526; H -1.243 -0.737 -3.923; H -2.248 -1.365 -2.595; H -0.762 -3.315 -2.265; H 0.973 -3.136 -1.963; H 0.317 -2.851 -3.581"}}, "rates": {"method": "Transition-state theory for this one path, with no tunnelling or recrossing. It's capped where the step or its reverse would outrun the collisions of hard spheres 5 Å across. It's the forward rate alone, in the high-pressure limit, so a small molecule at a reactor's pressure can be far slower, and a surface far faster. The rates aren't checked against measurements, and an error of 10 kJ/mol changes one 8-fold at 300 °C. The methods share their entropies, whose error can be tenfold too, and isn't in the spread.", "200 °C": {"log10_of_the_rate_per_s": {"ωB97M-V": -0.5, "PBE0-D3(BJ)": 0.0, "r²SCAN-D4": 1.5, "ωB97M(2)": -0.6, "CCSD(T)": -0.6}, "spread_across_methods_in_powers_of_ten": 2.1, "in_ωB97M-V": {"set_by": "the saddle", "ΔH_kJ_per_mol": 120, "log10_of_the_prefactor_of_exp(−ΔH/RT)_per_s": 12.7}}, "300 °C": {"log10_of_the_rate_per_s": {"ωB97M-V": 2.0, "PBE0-D3(BJ)": 2.4, "r²SCAN-D4": 3.6, "ωB97M(2)": 1.9, "CCSD(T)": 1.9}, "spread_across_methods_in_powers_of_ten": 1.7, "in_ωB97M-V": {"set_by": "the saddle", "ΔH_kJ_per_mol": 120, "log10_of_the_prefactor_of_exp(−ΔH/RT)_per_s": 12.9}}, "400 °C": {"log10_of_the_rate_per_s": {"ωB97M-V": 3.7, "PBE0-D3(BJ)": 4.1, "r²SCAN-D4": 5.1, "ωB97M(2)": 3.7, "CCSD(T)": 3.7}, "spread_across_methods_in_powers_of_ten": 1.5, "in_ωB97M-V": {"set_by": "the saddle", "ΔH_kJ_per_mol": 120, "log10_of_the_prefactor_of_exp(−ΔH/RT)_per_s": 13.0}}}, "species": [{"species": "InMe2(NiPr2)", "name": "(diisopropylamido)dimethylindium", "formula": "C8H20InN", "spin": "singlet", "starts_relaxed": {"by the learned potential": 32, "by DFT, until clearly higher": 2}, "in_PBE0-D3(BJ)": {"bonds_to_the_centre": [{"ligand": "Me", "count": 2, "distances_Å": {"In–C": 2.152}, "bond_order": 0.86, "relaxed_force_constant_N_per_m": 192, "ligand's_intrinsic_charge_e": -0.31}, {"ligand": "NiPr2", "count": 1, "distances_Å": {"In–N": 2.04}, "bond_order": 0.94, "relaxed_force_constant_N_per_m": 264, "ligand's_intrinsic_charge_e": -0.32}], "angles_degrees": {"C–In–C": [129], "C–In–N": [112, 119]}, "centre's_charge_e": {"intrinsic": 0.94, "Bader": 1.32}, "dipole_moment_D": 0.33, "highest_filled_level_eV": -5.62, "orbital_gap_eV": 5.09, "zero_point_energy_kJ_per_mol": 696.1, "entropy_at_298_K_J_per_mol_K": 526, "strongest_harmonic_infrared_bands_[cm⁻¹,km/mol]": [[736, 77], [1226, 130], [3037, 79], [3114, 140], [3124, 85]], "atoms_Å": "In 0.000 0.000 0.000; C 0.384 2.117 -0.052; H 1.365 2.322 -0.479; H 0.334 2.546 0.949; H -0.367 2.607 -0.675; C -0.996 -1.160 1.519; H -1.292 -0.535 2.361; H -1.887 -1.633 1.104; H -0.334 -1.948 1.883; C 0.521 0.435 -3.440; C 1.302 -0.664 -2.730; C 2.707 -0.184 -2.380; N 0.590 -1.166 -1.566; C 0.314 -2.594 -1.543; C -0.650 -3.028 -2.646; C 1.577 -3.451 -1.559; H -0.470 0.077 -3.724; H 1.039 0.778 -4.339; H 0.393 1.300 -2.783; H 1.412 -1.488 -3.444; H 3.279 -0.983 -1.906; H 3.250 0.154 -3.266; H 2.657 0.654 -1.679; H -0.189 -2.794 -0.590; H -1.578 -2.456 -2.586; H -0.221 -2.870 -3.638; H -0.892 -4.090 -2.559; H 1.329 -4.511 -1.470; H 2.234 -3.179 -0.731; H 2.136 -3.323 -2.489"}}, {"species": "InHMe2", "name": "hydridodimethylindium", "formula": "C2H7In", "spin": "singlet", "starts_relaxed": {"by the learned potential": 16, "by DFT, until clearly higher": 1}, "in_PBE0-D3(BJ)": {"bonds_to_the_centre": [{"ligand": "H", "count": 1, "distances_Å": {"In–H": 1.738}, "bond_order": 0.9, "relaxed_force_constant_N_per_m": 178, "ligand's_intrinsic_charge_e": -0.2}, {"ligand": "Me", "count": 2, "distances_Å": {"In–C": 2.158}, "bond_order": 0.87, "relaxed_force_constant_N_per_m": 190, "ligand's_intrinsic_charge_e": -0.33}], "angles_degrees": {"C–In–C": [120], "C–In–H": [119, 121]}, "centre's_charge_e": {"intrinsic": 0.86, "Bader": 1.19}, "dipole_moment_D": 0.58, "highest_filled_level_eV": -7.2, "orbital_gap_eV": 5.99, "zero_point_energy_kJ_per_mol": 199.5, "entropy_at_298_K_J_per_mol_K": 337, "strongest_harmonic_infrared_bands_[cm⁻¹,km/mol]": [[330, 43], [450, 137], [707, 136], [740, 63], [1764, 290]], "atoms_Å": "In 0.000 0.000 0.000; H -0.787 -0.810 -1.321; C -1.087 1.377 1.258; H -1.017 1.059 2.300; H -0.637 2.370 1.189; H -2.137 1.447 0.980; C 2.093 -0.374 0.373; H 2.431 0.105 1.291; H 2.689 0.008 -0.460; H 2.279 -1.447 0.442"}}, {"species": "iPrN=CMe2", "name": "N-isopropyl-2-propanimine", "formula": "C6H13N", "smiles": "CC(C)=NC(C)C", "spin": "singlet"}], "run_times": ["search over shapes, conformers and spins, with the learned potential OrbMol-v2, 3 runs (10 to 30 atoms): 20 to 266 s each on 4 vCPUs (AMD EPYC).", "PBE0-D3(BJ) relaxations and vibrations, in the DFT code (30 atoms): 351 s on 16 vCPUs (Intel Xeon).", "single points in four functionals, with PBE0's charges and bond orders, in the DFT code, 2 runs (30 atoms): 140 to 171 s each on 16 vCPUs (AMD EPYC, Intel Xeon).", "PBE0-D3(BJ) relaxations and vibrations, in the DFT code (10 atoms): 87 s on 4 vCPUs (AMD EPYC).", "single points in four functionals, with PBE0's charges and bond orders, in the DFT code (10 atoms): 69 s on 4 vCPUs (AMD EPYC).", "PBE0-D3(BJ) relaxations and vibrations, in the DFT code (20 atoms): 37 s on 8 vCPUs (AMD EPYC).", "single points in four functionals, with PBE0's charges and bond orders, in the DFT code (20 atoms): 65 s on 8 vCPUs (AMD EPYC).", "PBE0 single points without and with spin–orbit coupling, in the DFT code, 2 runs (30 atoms): 32 to 37 s each on 8 vCPUs (AMD EPYC).", "CCSD(T) in a triple-zeta basis, and MP2 in a quadruple-zeta one, in the DFT code, 2 runs (30 atoms): 39 to 42 s each on one H200.", "PBE0 single points without and with spin–orbit coupling, in the DFT code, 2 runs (10 to 20 atoms): 8 to 14 s each on 4 vCPUs (AMD EPYC).", "CCSD(T) in a triple-zeta basis, and MP2 in a quadruple-zeta one, in the DFT code (10 atoms): 32 s on 8 vCPUs (AMD EPYC).", "CCSD(T) in a triple-zeta basis, and MP2 in a quadruple-zeta one, in the DFT code (20 atoms): 142 s on 16 vCPUs (AMD EPYC).", "search for the saddle point, with the learned potential OrbMol-v2 (30 atoms): 977 s on 4 vCPUs (AMD EPYC).", "PBE0-D3(BJ) saddle search and vibrations, in the DFT code (30 atoms): 677 s on 16 vCPUs (AMD EPYC)."]}